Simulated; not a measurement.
{"material": "amorphous SiO₂/largely crystalline HfO₂ with an oxide layer of Gd", "family": "dipole layers between amorphous silica and largely crystalline hafnia", "design": {"dopant": "Gd", "codopant": null, "share": 50}, "added_cations_1e14_per_cm2": {"Gd": 7.26}, "method": "Learned potentials made this structure. NEP89 quenched the two films, and PET-MAD relaxed them, and then, with every mass set to 25 u, melted the middle of the stack at 5000 K, held it at 3200 K for 4.5 ps, cooled it to 1400 K in 9 ps and then to 100 K, and relaxed it. r²SCAN in VASP at 420 eV (PAW, Γ point, dipole correction) then relaxed it for up to 12 steps, towards 0.12 eV/Å. Atoms tagged 0 stayed where the potentials put them, and those tagged 2 moved as one body. A threshold shift is the vacuum step of a blank, which is the same stack with a layer of HfO₂, less this stack's. The learned potential is poor for open 4f shells, so it melted Y in place of Gd, and only the DFT relaxation tells the two apart. There Gd is trivalent, with its 4f electrons held in the core, so their levels are left out of the gap. Our DFT code has no PAW file of Eu, Gd or Yb with 4f in the core, so VASP calculated these cells. The undoped ones are our DFT code's.", "check_against_measurements": "This method missed its check: for six elements, differences between mean shifts were 0.32 V off, where 0.25 was allowed and predicting no change gives 0.44. That supports a large change's direction, and not its size. The other quantities are unchecked. Measured with Gd alone, in other stacks: about −0.35 V from a cap of unknown dose, though +0.11 V without the gate's silicon overlayer (Caraveo-Frescas et al., Applied Physics Letters, 2012).", "limits": "There is no silicon channel, gate metal or fixed charge, and the layer was put at the interface by hand. The potentials have no explicit long-range electrostatics. PET-MAD's energies favour large dipoles more than r²SCAN's do, so it probably exaggerates differences between layers. The slab's free faces can set its gap. The melt's height is fixed by an assumed volume for each oxide, which the added thickness mostly repeats.", "note": "This is one small glass. Its step scatters from glass to glass by 0.6 to 1.2 V, depending on the layer, so only the mean of many is a prediction. A state's shares are of its weight inside VASP's PAW spheres, and another division would give other shares.", "zero_of_the_shifts": "The blank only adds HfO₂ to HfO₂, which should shift nothing, yet its vacuum step lies 0.26 ± 0.05 V from that of the stack with no layer, for an unknown cause. So the zero of these shifts is unsure by about that much, and those from the blank were mostly more negative than the measured ones.", "threshold_shift_of_all_cells_V": {"mean": -0.396, "standard_error": 0.07, "cells": 127, "mean_from_the_stack_with_no_layer": -0.132}, "r2SCAN": {"vacuum_step_hafnia_less_silica_eV": -1.515, "slab_gap_eV": 4.399, "highest_filled_state_shares": {"O": 0.9, "Si": 0.0, "Hf": 0.03, "Gd": 0.07}, "lowest_empty_state_shares": {"O": 0.15, "Si": 0.0, "Hf": 0.84, "Gd": 0.01}, "threshold_shift_V": 0.015, "largest_force_left_eV_per_angstrom": 0.25, "dopants": {"Gd": {"effective_coordination_number": 5.42, "oxygen_bond_angstrom": 2.29, "share_of_its_oxygens_on_Si": 0.37, "share_of_its_oxygens_on_Hf": 0.73}}, "Si_O_Si_bridges": 39, "oxygens_on_one_Si": 18, "O_O_bonds": 0}, "structure_from_the_learned_potentials": {"cell_angstrom": [10.5, 10.5, 29.0], "elements": "O Si O O O O Si O O O Si O O O Si O O Si O Si O Si O O O Si O Si Si O Si Si O O O O Si O O O O O Si O O O O O Si Si Si Si O O O O O O O O Si O O Si Si Si O O Si O Si O O Hf O Hf Hf Hf Hf O Hf O Hf Hf O O Hf O Hf O Hf O Hf O O Hf O O O Hf O Hf O O O O O O O O O O Hf O O O O O O O O O O O Hf Hf Hf O Hf O O Hf O O O O Hf O Hf O Hf O O O Gd Gd O Gd Gd O O Gd O O O Gd O O Gd O O O O Gd", "tags": "01010000100110100100010101110100001000111101111011010101101111101001001111221122122112121211222211111221222112212122211112221221111212111222212111111111111111111111", "positions_angstrom": [[2.121, 7.28, 5.095], [6.8, 9.926, 9.296], [10.264, 1.556, 7.83], [6.467, 4.184, 17.986], [2.691, 8.242, 7.585], [8.355, 8.876, 6.65], [4.831, 10.38, 5.979], [0.05, 10.174, 5.87], [7.838, 1.893, 10.987], [6.27, 8.581, 8.218], [0.687, 0.964, 6.607], [3.352, 8.257, 10.703], [1.448, 2.934, 9.798], [10.127, 7.461, 5.466], [2.175, 7.139, 11.034], [0.096, 8.623, 7.882], [5.405, 4.219, 6.245], [5.674, 4.615, 9.771], [1.073, 3.748, 7.435], [0.381, 2.865, 8.59], [3.674, 9.359, 5.401], [9.297, 4.568, 13.563], [3.021, 3.514, 5.572], [5.528, 9.897, 10.302], [0.8, 4.905, 5.111], [4.343, 6.127, 19.368], [9.516, 9.671, 18.272], [7.87, 2.377, 9.429], [0.868, 6.426, 5.679], [6.817, 3.581, 9.262], [1.425, 3.586, 5.86], [3.498, 0.993, 8.202], [4.831, 1.484, 5.505], [4.603, 10.494, 7.571], [8.05, 9.821, 10.449], [6.742, 6.724, 6.488], [9.913, 8.779, 6.42], [4.023, 2.496, 7.804], [3.294, 0.465, 9.754], [5.48, 5.026, 13.592], [9.943, 0.722, 12.072], [5.817, 2.677, 14.761], [6.857, 8.356, 6.732], [4.398, 3.748, 10.206], [2.571, 5.597, 11.384], [9.32, 3.144, 9.194], [4.221, 2.843, 12.745], [1.055, 6.288, 7.298], [4.728, 3.676, 14.031], [6.567, 5.77, 12.607], [1.317, 7.613, 8.188], [0.777, 7.129, 13.674], [0.813, 2.128, 5.457], [9.851, 3.364, 12.61], [2.126, 0.716, 7.349], [3.921, 10.128, 12.33], [7.243, 0.949, 8.685], [6.137, 9.443, 5.736], [6.61, 7.229, 13.307], [1.288, 7.148, 9.696], [3.968, 9.787, 10.747], [10.498, 5.698, 13.666], [6.122, 5.575, 11.04], [5.452, 5.758, 6.858], [8.363, 0.484, 11.588], [3.242, 7.932, 6.067], [4.287, 6.706, 6.252], [7.617, 0.288, 13.025], [4.372, 2.923, 6.261], [5.309, 5.519, 8.465], [0.214, 2.019, 12.803], [8.049, 5.156, 12.72], [2.523, 9.431, 18.206], [9.465, 3.287, 19.811], [2.537, 3.392, 21.884], [4.287, 4.807, 22.37], [7.646, 5.856, 18.339], [0.92, 0.198, 18.258], [4.287, 10.054, 22.383], [6.041, 5.919, 22.089], [6.048, 8.425, 19.858], [9.536, 3.389, 21.888], [0.787, 4.804, 22.37], [0.603, 5.716, 18.382], [0.99, 6.827, 16.707], [2.537, 0.667, 22.087], [9.474, 8.361, 19.837], [4.286, 8.68, 23.855], [10.053, 8.266, 16.484], [7.783, 3.431, 23.842], [6.1, 3.038, 19.579], [4.322, 2.073, 19.648], [9.538, 2.138, 23.471], [2.536, 8.64, 21.9], [4.284, 3.435, 23.84], [0.788, 10.052, 22.383], [8.388, 1.172, 16.492], [10.368, 8.251, 14.425], [0.845, 9.763, 20.194], [2.743, 3.599, 11.204], [7.727, 4.495, 20.24], [7.789, 4.804, 22.373], [0.787, 6.238, 23.9], [7.759, 7.248, 19.941], [4.288, 0.996, 23.9], [6.034, 3.394, 21.886], [6.035, 8.642, 21.9], [3.007, 6.537, 18.527], [0.706, 4.509, 20.176], [0.788, 0.994, 23.901], [0.79, 3.433, 23.84], [4.571, 7.383, 15.709], [2.537, 7.385, 23.479], [2.389, 1.523, 17.606], [7.793, 6.238, 23.903], [9.537, 0.661, 22.092], [6.039, 0.667, 22.089], [0.764, 7.232, 19.823], [5.663, 9.525, 14.645], [6.169, 9.498, 18.132], [1.908, 4.361, 17.612], [9.538, 5.917, 22.085], [9.535, 8.638, 21.898], [4.287, 6.24, 23.899], [7.682, 0.356, 18.24], [7.786, 10.052, 22.385], [6.038, 2.142, 23.47], [9.403, 7.09, 18.107], [2.515, 8.32, 19.856], [8.229, 8.865, 15.822], [6.132, 1.645, 17.865], [2.538, 2.143, 23.469], [9.381, 4.516, 18.18], [2.536, 5.919, 22.084], [4.322, 9.744, 20.185], [0.356, 1.916, 19.251], [6.519, 7.758, 15.239], [7.788, 0.993, 23.905], [9.539, 7.385, 23.479], [0.787, 8.68, 23.855], [6.039, 7.388, 23.48], [5.684, 6.659, 18.633], [7.782, 8.679, 23.856], [4.269, 7.269, 20.516], [9.156, 0.083, 14.715], [3.574, 8.937, 14.38], [1.741, 2.332, 12.473], [2.397, 3.106, 19.405], [5.402, 0.827, 13.486], [3.491, 3.97, 15.069], [0.486, 10.063, 16.336], [2.977, 5.936, 16.153], [7.329, 6.308, 16.433], [7.934, 1.942, 19.561], [1.187, 7.708, 12.199], [4.318, 0.406, 18.227], [3.489, 0.541, 14.975], [0.251, 1.589, 14.39], [2.188, 2.072, 15.425], [4.378, 4.644, 20.01], [8.84, 3.984, 14.974], [2.248, 7.038, 14.375], [7.759, 9.779, 20.219], [7.365, 3.133, 16.247]]}, "structure_after_r2SCAN": {"cell_angstrom": [10.5, 10.5, 29.0], "elements": "O Si O O O O Si O O O Si O O O Si O O Si O Si O Si O O O Si O Si Si O Si Si O O O O Si O O O O O Si O O O O O Si Si Si Si O O O O O O O O Si O O Si Si Si O O Si O Si O O Hf O Hf Hf Hf Hf O Hf O Hf Hf O O Hf O Hf O Hf O Hf O O Hf O O O Hf O Hf O O O O O O O O O O Hf O O O O O O O O O O O Hf Hf Hf O Hf O O Hf O O O O Hf O Hf O Hf O O O Gd Gd O Gd Gd O O Gd O O O Gd O O Gd O O O O Gd", "tags": "01010000100110100100010101110100001000111101111011010101101111101001001111221122122112121211222211111221222112212122211112221221111212111222212111111111111111111111", "positions_angstrom": [[2.121, 7.28, 5.095], [6.764, 9.906, 9.25], [10.264, 1.556, 7.83], [6.23, 3.824, 17.635], [2.691, 8.242, 7.585], [8.355, 8.876, 6.65], [4.831, 10.38, 5.979], [0.05, 10.174, 5.87], [7.834, 1.787, 10.911], [6.27, 8.581, 8.218], [0.687, 0.964, 6.607], [3.359, 8.235, 10.657], [1.424, 2.93, 9.815], [10.127, 7.461, 5.466], [2.184, 7.124, 10.998], [0.096, 8.623, 7.882], [5.405, 4.219, 6.245], [5.628, 4.573, 9.736], [1.073, 3.748, 7.435], [0.381, 2.865, 8.59], [3.674, 9.359, 5.401], [9.302, 4.47, 13.341], [3.021, 3.514, 5.572], [5.518, 9.924, 10.326], [0.8, 4.905, 5.111], [4.06, 5.735, 19.062], [9.282, 9.21, 17.984], [7.848, 2.343, 9.373], [0.868, 6.426, 5.679], [6.761, 3.518, 9.256], [1.425, 3.586, 5.86], [3.498, 0.993, 8.202], [4.831, 1.484, 5.505], [4.603, 10.494, 7.571], [8.067, 9.725, 10.298], [6.742, 6.724, 6.488], [9.913, 8.779, 6.42], [4.023, 2.496, 7.804], [3.269, 0.452, 9.735], [5.487, 4.947, 13.505], [9.996, 0.599, 11.893], [5.888, 2.552, 14.526], [6.857, 8.356, 6.732], [4.31, 3.748, 10.126], [2.589, 5.603, 11.422], [9.29, 3.138, 9.154], [4.215, 2.79, 12.584], [1.055, 6.288, 7.298], [4.763, 3.566, 13.893], [6.548, 5.726, 12.526], [1.317, 7.613, 8.188], [0.646, 7.031, 13.461], [0.813, 2.128, 5.457], [9.747, 3.193, 12.428], [2.126, 0.716, 7.349], [3.78, 10.146, 12.282], [7.197, 0.923, 8.622], [6.137, 9.443, 5.736], [6.536, 7.184, 13.214], [1.31, 7.074, 9.663], [3.929, 9.776, 10.714], [10.579, 5.515, 13.31], [6.072, 5.536, 10.981], [5.452, 5.758, 6.858], [8.412, 0.368, 11.433], [3.242, 7.932, 6.067], [4.287, 6.706, 6.252], [7.654, 0.114, 12.846], [4.372, 2.923, 6.261], [5.309, 5.519, 8.465], [0.185, 1.911, 12.69], [8.042, 5.127, 12.58], [2.23, 9.025, 17.844], [9.19, 2.867, 19.462], [2.251, 3.007, 21.508], [4.002, 4.421, 21.994], [7.346, 5.502, 18.058], [0.638, -0.204, 17.969], [4.001, 9.668, 22.007], [5.756, 5.533, 21.713], [5.736, 8.091, 19.481], [9.25, 3.003, 21.512], [0.501, 4.418, 21.994], [0.324, 5.273, 18.003], [0.689, 6.424, 16.381], [2.251, 0.281, 21.711], [9.204, 7.915, 19.515], [4.0, 8.294, 23.479], [9.731, 7.846, 16.243], [7.497, 3.045, 23.466], [5.873, 2.622, 19.183], [4.122, 1.687, 19.178], [9.252, 1.752, 23.096], [2.25, 8.255, 21.524], [3.998, 3.049, 23.464], [0.502, 9.666, 22.007], [8.401, 0.881, 16.305], [10.005, 7.945, 14.174], [0.592, 9.356, 19.862], [2.727, 3.602, 11.203], [7.466, 4.115, 19.886], [7.503, 4.419, 21.997], [0.501, 5.853, 23.524], [7.45, 6.882, 19.611], [4.002, 0.61, 23.524], [5.748, 3.008, 21.51], [5.749, 8.256, 21.524], [2.71, 6.117, 18.22], [0.398, 4.139, 19.803], [0.502, 0.608, 23.526], [0.504, 3.047, 23.464], [4.36, 7.388, 15.578], [2.252, 7.0, 23.103], [2.027, 1.165, 17.424], [7.507, 5.852, 23.527], [9.251, 0.276, 21.716], [5.753, 0.281, 21.713], [0.505, 6.838, 19.436], [5.529, 9.484, 14.484], [5.943, 9.071, 17.714], [1.625, 3.907, 17.184], [9.253, 5.531, 21.709], [9.25, 8.252, 21.522], [4.001, 5.854, 23.523], [7.455, -0.06, 17.868], [7.5, 9.666, 22.009], [5.752, 1.756, 23.094], [9.14, 6.622, 17.838], [2.245, 7.941, 19.496], [7.991, 8.724, 15.69], [5.98, 1.242, 17.481], [2.252, 1.757, 23.093], [9.075, 4.057, 17.784], [2.25, 5.533, 21.708], [4.054, 9.35, 19.788], [0.05, 1.485, 19.022], [6.302, 7.68, 15.13], [7.502, 0.607, 23.529], [9.253, 6.999, 23.103], [0.502, 8.294, 23.479], [5.753, 7.002, 23.105], [5.384, 6.272, 18.301], [7.497, 8.293, 23.48], [3.978, 6.889, 20.189], [9.181, -0.218, 14.502], [3.375, 9.01, 14.298], [1.714, 2.336, 12.485], [2.143, 2.687, 19.116], [5.504, 0.724, 13.233], [3.516, 3.865, 14.914], [0.27, 9.576, 16.069], [2.836, 5.825, 15.877], [7.113, 6.133, 16.187], [7.675, 1.545, 19.223], [1.123, 7.754, 12.071], [4.055, 0.058, 17.62], [3.371, 0.493, 15.209], [0.173, 1.434, 14.263], [2.012, 2.166, 15.411], [4.103, 4.253, 19.69], [8.931, 3.963, 14.8], [2.063, 7.076, 14.248], [7.456, 9.4, 19.843], [7.512, 2.896, 16.04]]}, "run_times": ["melt and quench of 2 cells with the learned potential PET-MAD, 64 runs (164 atoms): 2,354 to 4,982 s each on 4 vCPUs (AMD EPYC, Intel Xeon).", "r²SCAN relaxation in VASP, 128 runs (164 atoms): 1,077 to 14,718 s each on 16 vCPUs (AMD EPYC, Intel Xeon).", "HSE06 single point in VASP, 4 runs (164 atoms): 1,086 to 1,858 s each on 16 vCPUs (AMD EPYC)."]}